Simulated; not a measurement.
{"formula": "Ag2SbO4", "space_group": "P4_122", "property": "magnetic ground state among collinear orders", "method": {"name": "r²SCAN", "program": "dft", "known_error": "On insulators without a U in our tests, it told rightly whether a magnet has a net moment or is an antiferromagnet in 124 of 135, missed measured ordered moments by 0.4 μB on average, and gave an order to 9 of 22 that really have none. Its competing phases and elements may have used any of our builds. Put on one zero, their energies agreed within 0.13 meV per atom in nine of ten, but about one magnetic run in fifty ended in another state."}, "notes": ["The moments are spins alone, and a site's is that within a sphere whose radius is about 0.4 of its atom's shortest bond.", "A label such as Ag1 counts that element's sites, in the structure's order.", "The values with spin–orbit coupling rest on a further run, with no atom moved and the spins started along c. All the others leave it out."], "caution": "Some of these results are doubtful; see the notes after them.", "structure": {"cell": {"a": 6.739, "c": 8.661}, "sites": [["Ag", "4a", 0, 0.2683, 0], ["Ag", "4c", 0.2158, 0.2158, 0.375], ["Sb", "4b", 0.5, 0.2676, 0], ["O", "8d", 0.066, 0.2869, 0.7539], ["O", "8d", 0.2907, 0.487, 0.9798]], "relaxed_in": "r²SCAN", "starting_structure": "a calculated one from the Alexandria database"}, "values": {"magnetic_order": "antiferromagnetic", "kind_of_order_is_decided_in_this_method": true, "net_moment_μB_per_formula_unit": 0.0, "site_moments_μB": {"Ag1": [0.4, -0.4], "Ag2": [0.06, -0.06], "O1": [0.2, -0.2]}, "with_spin_orbit": {"sizes_of_spin_moments_μB": {"Ag": {"from": 0.06, "to": 0.39}, "O": {"from": 0.02, "to": 0.2}}}, "without_it_on_the_same_k_points": {"sizes_of_spin_moments_μB": {"Ag": {"from": 0.06, "to": 0.4}, "O": {"from": 0.02, "to": 0.2}}}, "list_of_orders": [{"order": "the ground state's order (spins opposed in none of the Ag1–Ag1 pairs at 3.34 Å and all at 5.36 Å)", "energy_meV_per_magnetic_atom": -2.7}, {"order": "parallel spins", "energy_meV_per_magnetic_atom": 0}, {"order": "spins opposed in half of the Ag1–Ag1 pairs at 3.34 Å and none at 5.36 Å", "energy_meV_per_magnetic_atom": 6.0}, {"order": "spins opposed in half of the Ag1–Ag1 pairs at 3.34 Å and half at 5.36 Å", "energy_meV_per_magnetic_atom": 8.1}, {"order": "spins opposed in all of the Ag1–Ag1 pairs at 3.34 Å and all at 5.36 Å", "energy_meV_per_magnetic_atom": 11.2}]}, "ground_state": {"method": "r²SCAN", "program": "dft", "energy_above_hull_meV_per_atom": 78}, "notes_on_the_results": {"notes": ["By their coarse meshes of k-points, the list's energies can be several meV off.", "Spins are parallel out to 3.35 Å, and opposed in all of the Ag1–Ag1 pairs at 5.34 Å and in none at 5.64 Å. The spins form (110) layers 2.2 to 2.6 Å apart, two up and two down.", "This is the lowest state found from 12 collinear starts. The list's distances and energies, per magnetic atom, are from rougher runs with fewer k-points, on the structure relaxed from parallel spins. With the two compared states relaxed and with the full k-points, this state lies 3.1 meV per magnetic atom below parallel spins. The list leaves out further states, from +10.4 up. The atoms that count as magnetic here are half of the Ag.", "The ground state's band edges weren't searched for again with spin–orbit coupling, so its gap with that may be too wide.", "Without a U, the gap in r²SCAN of a compound with moments on an open d shell can be several times too narrow."]}}